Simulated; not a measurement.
{"formula": "Y5Ga4", "space_group": "C2/m", "property": "phonon-limited electrical resistivity", "method": {"name": "An attempt at harmonic phonons and their coupling to the electrons by linear response in r²SCAN, without spin–orbit coupling, and then at the Boltzmann equation, whose result our own script scales to the converged plasma energy", "program": "dft", "known_error": "In our tests it gave 0.35 to 1.6 times the measured resistivities of 37 compounds, and typically 0.85 times."}, "caution": "Some of these results are doubtful; see the notes after them.", "structure": {"cell": {"a": 10.882, "b": 4.41, "c": 10.051, "beta": 112.07}, "sites": [["Y", "2a", 0, 0, 0], ["Y", "4i", 0.1019, 0, 0.3918], ["Y", "4i", 0.2412, 0, 0.8224], ["Ga", "4i", 0.3865, 0, 0.3917], ["Ga", "4i", 0.4512, 0, 0.1673]], "relaxed_in": "r²SCAN", "starting_structure": "a calculated one from the Alexandria database"}, "values": {"resistivity_300K_microohm_cm": null}, "ground_state": {"method": "r²SCAN", "program": "dft", "energy_above_hull_meV_per_atom": 29, "magnetic_order": "ferromagnetic"}, "notes_on_the_results": {"notes": ["No value is given. The ground state has moments, which a run in PBEsol didn't keep, and this calculation is of the crystal without them.", "The run's numbers follow all the same. They may be far off.", "The DFT code relaxed the crystal again in r²SCAN, where its volume is 0.2% smaller. Linear response gave its harmonic phonons and their coupling to the electrons, on a mesh that stands for a supercell 12 Å wide. The electrons' smearing of 0.4 eV, with which the phonons were calculated, can hide a weak charge-density wave. For the sums over the Fermi surface, the phonons and their coupling were interpolated onto a much denser mesh.", "By the Boltzmann equation, phonons give a perfect crystal 75.3 μΩ cm at 300 K, as the inverse of its mean conductivity. Its principal values are 53.2 at 31° to a, 85.0 at 8° to c and 108 along b.", "Carriers, in r²SCAN: a plasma energy of 2.39 eV, 0.56 states per eV per atom at the Fermi level, and a root mean square speed of 0.31 × 10⁶ m/s. The plasma energy is a root mean square over directions. Its principal values are 2.09 along b, 2.25 along c and 2.78 at 22° to a.", "Scattering: λ = 0.35, and λ_tr = 0.38 with each collision counted by how much it turns the current. Half of λ_tr comes from phonons under 13.0 meV. The lifetime, by Drude's formula, is 11.4 fs.", "In μΩ cm, the resistivity is 1207 λ_tr over the square of the plasma energy in eV, times 0.98 for how fully 300 K excites the phonons, and times 0.97 for the rest: the current favours the states that scatter least, and the bands change within kT of the Fermi level. With only the temperature and the phonons' excitation changed, as in Ziman's formula, it rises by 0.350% per K at 300 K, and falls to 14.2 μΩ cm at 77 K, where that formula errs high. Half of the resistivity at 77 K comes from phonons under 11.4 meV.", "The mean free path, weighted by the current, is 3.95 nm. A square wire 8 nm wide along a, the best of three directions at right angles, would have 86.2 μΩ cm, if its walls scatter every electron diffusely. Wires in other directions may differ: in our two tests on cubic metals, they gave up to 7% more in NiAl, and about twice as much in ReO₃.", "By Drude's formula, the resistivity is scaled from the plasma energy on the Fermi surface's mesh to the converged one. The mean free path isn't scaled, and its change with the mesh isn't given. With an eighth of the points on the mesh for the Fermi surface, the resistivity comes out within 1%, and the wire's differs by under 1%. The full mesh's density of states is within 3% of the converged one. The phonons' own mesh wasn't refined. The phonons were calculated directly at none of the wavevectors that would double the primitive cell, so an instability there could be missed.", "The remaining notes are on the crystal's structure and ground state.", "DFT often gives a metal weak moments that the real one lacks, so this one's may not be real."]}, "run_times": {"this_property": ["r²SCAN single point (9 atoms, 50 k-points): 13 s on 4 vCPUs (Intel Xeon).", "r²SCAN single point (9 atoms, 480 k-points): 21 s on 16 vCPUs (Intel Xeon).", "r²SCAN relaxation (9 atoms, 200 k-points, 4 steps): 19 s on 16 vCPUs (Intel Xeon).", "r²SCAN DFPT electron–phonon coupling with its ground state, Boltzmann resistivity and Eliashberg equations (9 atoms, 243 k-points, 9-point q-mesh, 4,608-point fine k- and q-mesh): 30 min on 60 vCPUs (Intel Xeon).", "Together these used 30 vCPU-hours."]}}